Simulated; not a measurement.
{"formula": "BaSiH6", "space_group": "R-3m", "property": "phonon spectrum", "method": {"name": "harmonic phonons by finite displacements in r²SCAN", "program": "Our DFT code for the forces and phonopy 4.13 for the interpolation, with our own scripts for the force constants and sums", "known_error": "In our tests of r²SCAN, 11 of 136 crystals with a measured structure had an imaginary mode, and in 7 crystals whose lowest mode was at 20i to 73i cm⁻¹, VASP's lay within 9 cm⁻¹ of it."}, "notes": ["The force constants are from frozen waves at 13 distinct wavevectors, on a superlattice that is at least 18 Å across.", "The LO–TO splitting is from Born charges and ε∞ found by perturbation theory in our DFT code with r²SCAN.", "The zone's boundary is listed only where a wave doubles the cell.", "The dispersion's lines are in the reciprocal axes of the conventional cell, and run from Γ up to the wave that doubles the primitive cell. A point with * is interpolated, which is least sure for the lowest branches, and can make a real mode imaginary. At ζ = 0 the longitudinal modes have their shift for that direction.", "A negative frequency is an imaginary one.", "Wavevectors q are in the reciprocal axes of the conventional cell. After ≡ comes the shortest equivalent one.", "The remaining notes are on the crystal's structure and ground state.", "The gap in r²SCAN is typically 20 to 30% too narrow, by our tests."], "caution": "Some of these results are doubtful; see the notes after them.", "values": {"has_imaginary_modes": true, "most_imaginary_frequency_cm-1": -192, "most_imaginary_at": "Γ", "highest_frequency_cm-1": 1911, "optical_frequencies_at_gamma_cm-1": [-192, 156, 156, 234, 581, 581, 832, 878, 878, 938, 1024, 1024, 1082, 1082, 1163, 1561, 1561, 1618, 1618, 1659, 1909], "frequencies_at_zone_boundary_cm-1": {"q = (0, 1/2, 1)": [46, 77, 89, 163, 202, 230, 325, 509, 564, 791, 897, 964, 977, 1033, 1043, 1066, 1078, 1169, 1534, 1609, 1638, 1661, 1686, 1910], "q = (1/2, 0, 1/2)": [48, 82, 131, 155, 184, 194, 250, 498, 528, 814, 896, 926, 1026, 1044, 1066, 1072, 1116, 1146, 1519, 1528, 1652, 1659, 1768, 1909], "q = (0, 0, 3/2) ≡ (0, 1, 1/2)": [96, 96, 117, 205, 205, 239, 413, 469, 469, 768, 950, 950, 1011, 1052, 1052, 1060, 1060, 1148, 1584, 1584, 1631, 1631, 1702, 1907]}, "dispersion_cm-1": {"(ζ, 0, 0)": {"ζ = 0": [-192, 0, 0, 0, 156, 205, 234, 581, 581, 832, 878, 935, 938, 1024, 1080, 1082, 1082, 1163, 1561, 1561, 1618, 1659, 1752, 1909], "ζ = 3/8*": [33, 54, 82, 128, 179, 197, 235, 544, 562, 816, 890, 946, 956, 1028, 1067, 1076, 1080, 1164, 1531, 1564, 1622, 1682, 1737, 1908], "ζ = 3/4": [54, 78, 91, 175, 196, 230, 319, 520, 530, 794, 920, 954, 980, 1037, 1046, 1069, 1075, 1169, 1544, 1559, 1640, 1663, 1718, 1909], "ζ = 9/8*": [57, 82, 86, 182, 195, 229, 336, 511, 525, 791, 930, 952, 987, 1039, 1042, 1069, 1073, 1172, 1545, 1560, 1645, 1655, 1718, 1909], "ζ = 3/2": [46, 77, 89, 163, 202, 230, 325, 509, 564, 791, 897, 964, 977, 1033, 1043, 1066, 1078, 1169, 1534, 1609, 1638, 1661, 1686, 1910]}, "(ζ, ζ, 0)": {"ζ = 0": [-192, 0, 0, 0, 156, 205, 234, 581, 581, 832, 878, 935, 938, 1024, 1080, 1082, 1082, 1163, 1561, 1561, 1618, 1659, 1752, 1909], "ζ = 1/6*": [-21, 24, 45, 69, 163, 199, 236, 553, 571, 822, 884, 943, 950, 1026, 1072, 1078, 1081, 1164, 1534, 1569, 1618, 1677, 1743, 1908], "ζ = 1/4": [34, 60, 88, 147, 195, 205, 232, 533, 564, 812, 890, 951, 958, 1028, 1064, 1075, 1080, 1164, 1522, 1581, 1618, 1684, 1729, 1909], "ζ = 1/3*": [41, 70, 94, 157, 196, 229, 271, 520, 562, 802, 895, 958, 965, 1030, 1055, 1072, 1079, 1166, 1522, 1598, 1616, 1687, 1707, 1909], "ζ = 1/2": [46, 77, 89, 163, 202, 230, 325, 509, 564, 791, 897, 964, 977, 1033, 1043, 1066, 1078, 1169, 1534, 1609, 1638, 1661, 1686, 1910]}, "(0, 0, ζ)": {"ζ = 0": [-192, 0, 0, 0, 156, 156, 288, 581, 581, 832, 878, 878, 1024, 1024, 1082, 1082, 1163, 1166, 1561, 1561, 1618, 1618, 1766, 1909], "ζ = 3/8*": [-100, 31, 31, 109, 166, 166, 267, 545, 545, 827, 900, 900, 1037, 1037, 1075, 1075, 1121, 1178, 1536, 1536, 1645, 1645, 1759, 1910], "ζ = 3/4": [66, 66, 101, 180, 180, 242, 248, 518, 518, 808, 933, 933, 1039, 1039, 1039, 1071, 1071, 1179, 1531, 1531, 1656, 1656, 1739, 1910], "ζ = 9/8*": [67, 89, 89, 194, 194, 228, 371, 505, 505, 782, 945, 945, 983, 1044, 1044, 1069, 1069, 1166, 1562, 1562, 1645, 1645, 1712, 1909], "ζ = 3/2": [96, 96, 117, 205, 205, 239, 413, 469, 469, 768, 950, 950, 1011, 1052, 1052, 1060, 1060, 1148, 1584, 1584, 1631, 1631, 1702, 1907]}}, "density_of_states": {"bin_width_cm-1": 100, "percent_of_modes": [11, 10, 6, 1, 1, 7, 0, 2, 4, 9, 19, 5, 0, 0, 0, 8, 9, 3, 0, 4], "percent_imaginary": 0.3}, "mean_frequency_cm-1": null, "zero_point_energy_meV_per_atom": null, "vibrational_entropy_J_per_K_mol_atoms": null, "isochoric_heat_capacity_J_per_K_mol_atoms": null}, "structure": {"cell": {"a": 6.861, "c": 6.567}, "sites": [["Ba", "3a", 0, 0, 0], ["Si", "3b", 0, 0, 0.5], ["H", "18h", 0.1074, 0.8926, 0.6451]], "relaxed_in": "r²SCAN", "starting_structure": "a calculated one from the Alexandria database"}, "ground_state": {"method": "r²SCAN", "program": "our DFT code", "energy_above_hull_meV_per_atom": 18, "magnetic_order": "none"}, "notes_on_the_results": {"notes": ["There are imaginary modes at 2 of the 13 wavevectors that were calculated. The lowest calculated mode is 192i cm⁻¹ at Γ. It has 100% of its kinetic energy on H, and moves the atoms mostly perpendicular to c. H moves furthest. So the crystal would distort at 0 K, unless zero-point motion prevents it. Heat can make such a structure stable, which harmonic phonons can't show.", "The optical frequencies at Γ are without the shift of the longitudinal modes, which takes none above the highest.", "The sums over the modes don't count as values, since they need every mode to be real. With every imaginary mode, which is 0.3% of all, taken as a real one of the same size, the sums over the zone give a mean frequency of 885 cm⁻¹, a zero-point energy of 164.6 meV per atom, and at 298 K an entropy of 11.8 and a heat capacity of 10.1 J/(K·mol of atoms). The lowest gap in the spectrum runs from 413 to 469 cm⁻¹.", "The remaining notes are on the crystal's structure and ground state.", "The crystal lies 18 meV per atom above another structure of this formula, one from our own calculations in space group C2/c."]}, "run_times": {"this_property": ["Our DFT code, r²SCAN single point, 28 runs: from 6 s (8 atoms, 192 k-points) to 24 s (16 atoms, 96 k-points) on 4 vCPUs, summing to 7.7 min.", "Our DFT code, r²SCAN single point, 65 runs (32 atoms, 48 k-points): 4 to 32 s each on 16 vCPUs, summing to 12 min.", "Our DFT code, r²SCAN DFPT permittivity and Born charges with their ground state (8 atoms, 5×5×5 k-mesh, further k-points of its own for the field's response): 16 s on 4 vCPUs (Intel Xeon).", "phonopy, phonon spectrum and thermal properties from given force constants (8 atoms): 3 s on 4 vCPUs (AMD EPYC).", "phonopy, phonon density of states from given force constants (8 atoms): 2 s on 4 vCPUs (AMD EPYC).", "phonopy, phonon dispersion from given force constants (8 atoms): 2 s on 4 vCPUs (AMD EPYC).", "Together these used 3.8 vCPU-hours."]}}